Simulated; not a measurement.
{"formula": "RbInPo2", "space_group": "I4/mcm", "property": "refractive index and optical absorption", "method": {"name": "r²SCAN with spin–orbit coupling, by independent particles, with the shift that would give HSE06's gap without the coupling, and without excitons, local fields or phonons", "program": "dft", "known_error": "In our tests it missed 15 measured gaps of compounds of Tl, Pb or Bi by 0.4 eV on average, mostly too low, and eight refractive indices were 4% too high."}, "notes": ["Each transition is smeared by 0.1 eV, which limits how well an onset is placed.", "The remaining notes are on the crystal's structure and ground state.", "Nearly all the compounds of Po from which the hull is built are copies of like elements' compounds, so a missing competing phase is likelier than usual.", "Without spin–orbit coupling, the gap in r²SCAN+rVV10 of a compound of Pb, Bi or Po can be far wider than the real one, as it is in PbTe and Bi₂Te₃.", "With spin–orbit coupling a gap in r²SCAN+rVV10 is usually too narrow, so it needn't be nearer the real one than the gap without."], "structure": {"cell": {"a": 9.002, "c": 7.53}, "sites": [["Rb", "4a", 0, 0, 0.25], ["In", "4b", 0, 0.5, 0.25], ["Po", "8h", 0.1756, 0.6756, 0]], "relaxed_in": "r²SCAN+rVV10", "starting_structure": "a guess, made by putting other elements into another crystal's structure, with its cell estimated from like compounds, by learned potentials and a fit to DFT's volumes"}, "values": {"refractive_index_at_long_wavelengths": 3.0, "electronic_permittivity": 9.01, "refractive_index_at_589_nm": 3.24, "refractive_index_at_589_nm_by_polarisation": {"across c": 2.96, "along c": 3.76}, "birefringence_at_long_wavelengths": 0.496, "birefringence_at_589_nm": 0.803, "abbe_number": null, "onset_of_direct_absorption_at_1_per_μm_eV": 1.35, "onset_above_band_gap_eV": 0.55, "onset_of_direct_absorption_at_10_per_μm_eV": 1.75, "direct_absorption_at_589_nm_per_μm": 29, "efficiency_of_an_ideal_solar_cell_0.5_μm_thick_by_direct_absorption_percent": 15.8}, "ground_state": {"method": "r²SCAN+rVV10", "program": "dft", "energy_above_hull_meV_per_atom": 0, "magnetic_order": "none"}, "notes_on_the_results": {"notes": ["Every transition is moved up by 0.38 eV, which without the coupling would make the least direct gap 1.67 eV, as in HSE06. The coupling narrows r²SCAN's least direct gap by 0.38 eV, to 0.91 eV, which the shift makes 1.29 eV. It narrows r²SCAN's band gap by 0.56 eV, and the same change turns the 1.35 eV in HSE06 into 0.80 eV.", "The polarisations' onsets lie close together: their spread, from where one reaches 1 per μm to where all do, is 0.06 eV.", "Up to 8 eV, the mean ε₂, smoothed by 0.1 eV, has peaks of 9.2 at 2.0 eV, 8.5 at 4.2 eV and 8.6 at 4.9 eV.", "Light of 589 nm lies above the direct gap, so the index there is the real part of a complex one, which we haven't tested and which can change fast with the wavelength. The mean index doesn't rise from 656 nm to 486, where it is 3.94 and 3.01, so it has no Abbe number.", "Sunlight (AM1.5G) offers 54.8 mA/cm² above the band gap of 0.80 eV, of which a film 500 nm thick on a mirror, with no reflection at its front, absorbs 34.3 by direct transitions. With only the radiative loss of a perfect absorber with that gap, a film's efficiency would be 15.8%. With so indirect a gap a real film also absorbs with a phonon's help, as silicon does, and could be far more efficient.", "Without the coupling, by the same functional and shift, absorption would reach 1 per μm at 2.00 eV, which is 0.65 eV above its band gap of 1.35 eV; at 589 nm the absorption would be 3.2 per μm and the index 3.70; a film's efficiency would be 14.6%.", "The remaining notes are on the crystal's structure and ground state.", "An estimate puts this formula's other structure higher. It rests on a stored DFT result in the DFT code's r²SCAN, shifted by a fit to the scale of the DFT code's r²SCAN+rVV10. Only the shift depends on a structure that a learned potential relaxed."]}, "run_times": {"this_property": ["r²SCAN single point, 2 runs (8 atoms): 9 s (3×3×3 k-mesh) and 17 s (5×5×5 k-mesh) on 4 vCPUs (Intel Xeon).", "r²SCAN single point with band energies, 3 runs (8 atoms, 3×3×3 k-mesh): from 14 s (bands at 17 k-points) to 24 s (bands at 38 k-points) on 4 vCPUs (Intel Xeon), summing to 55 s.", "HSE06 single point with band energies (8 atoms, 45 k-points, bands at 6 k-points): 38 s on 16 vCPUs (Intel Xeon).", "r²SCAN+SOC single point with band energies (8 atoms, 3×3×3 k-mesh, with a search for the band edges over many further k-points): 88 s on 16 vCPUs (AMD EPYC).", "r²SCAN+SOC single point with independent-particle optics (8 atoms, 5×5×5 k-mesh, 15×15×15 k-mesh for the optics, 104 empty bands): 52 min on 16 vCPUs (Intel Xeon).", "r²SCAN single point with independent-particle optics (8 atoms, 5×5×5 k-mesh, 15×15×15 k-mesh for the optics, 52 empty bands): 2.7 min on 16 vCPUs (Intel Xeon).", "r²SCAN single point with independent-particle optics (8 atoms, 63 k-points, 52 empty bands, k·p interpolation between the k-points): 3.1 min on 4 vCPUs (Intel Xeon).", "Together these used 15 vCPU-hours."]}}